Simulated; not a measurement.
{"formula": "KLaF4", "space_group": "Pnma", "property": "spin–orbit splittings at the band edges", "method": {"name": "r²SCAN with spin–orbit coupling", "program": "dft", "known_error": "In our tests on 11 semiconductors with no atom heavier than tellurium, r²SCAN's split-off energies were typically 5% under the measured ones (in Carrier and Wei, arXiv:cond-mat/0403409), while its gaps are usually too narrow, and its spin splittings have had only one test against measurement (Sakano et al., arXiv:1205.3005)."}, "notes": ["The bands, and so the gap, were made self-consistent with spin–orbit coupling, with no atom moved.", "The crystal has an inversion, which with time reversal keeps every level twofold, so no band's spins are split.", "Coordinates of k are in the reciprocal axes of the conventional cell.", "The remaining notes are on the crystal's structure and ground state.", "The gap of a halide in r²SCAN is typically 25 to 35% too narrow, by our tests."], "values": {"r²SCAN_gap_without_the_coupling_eV": 7.19, "r²SCAN_gap_with_the_coupling_eV": 7.16, "valence_top_at": "near k = (0, 0.24, 0.03)", "conduction_bottom_at": "near k = (0, 0.44, 0.06)", "valence_spin_splitting_meV": 0, "valence_spin_splitting_coefficient_α_eV_Å": 0, "conduction_spin_splitting_meV": 0, "conduction_spin_splitting_coefficient_α_eV_Å": 0}, "structure": {"cell": {"a": 6.315, "b": 3.841, "c": 15.616}, "sites": [["K", "4c", 0.2223, 0.25, 0.2022], ["La", "4c", 0.2516, 0.25, 0.9373], ["F", "4c", 0.0053, 0.25, 0.06], ["F", "4c", 0.0872, 0.25, 0.8029], ["F", "4c", 0.1021, 0.25, 0.3632], ["F", "4c", 0.1379, 0.25, 0.5372]], "relaxed_in": "r²SCAN", "starting_structure": "a calculated one from the Materials Project"}, "ground_state": {"method": "r²SCAN", "program": "dft", "energy_above_hull_meV_per_atom": 0, "magnetic_order": "none"}, "notes_on_the_results": {"notes": ["Without the coupling, neither edge is a threefold level that lies clear of the other bands, so no split-off energy is given."]}, "run_times": {"this_property": ["r²SCAN+SOC single point with band energies (24 atoms, 24 k-points, with a search for the band edges over many further k-points): 21 s on 16 vCPUs (AMD EPYC)."]}}